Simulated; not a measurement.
{"formula": "SrIrTeO6", "space_group": "P312", "property": "phonon spectrum", "method": {"name": "harmonic phonons by finite displacements in r²SCAN", "program": "The DFT code for the forces and phonopy 4.13 for the dynamical matrices, with our own scripts for the force constants, their interpolation and the sums", "known_error": "In our tests of r²SCAN on magnetic insulators, mostly with a U, the highest optical frequency at Γ, without any longitudinal shift, was typically 1% from the measured one and at worst 35% (17 crystals), and the entropy, which lacks the spins' part, up to 22% too low (4). Those tests had phonopy's usual interpolation, and not this one, which hasn't been tested against measurement. It's least sure for the softest sound waves, which it can make too stiff or too soft, and so for the displacements, above all in layers, chains or molecules."}, "notes": ["The force constants are from frozen waves at 10 distinct wavevectors, on a superlattice that is at least 10 Å across.", "Its magnetic state has less symmetry than its space group, as has any distortion that comes with it, which can split modes, and where it makes two kinds of one named point, the softer is listed.", "The LO–TO splitting is from Born charges and ε∞ found by perturbation theory with PBEsol+U, on the crystal as relaxed in PBEsol+U, with a U of 2.5 eV on Ir, so the longitudinal modes and the highest frequency are less sure than the rest.", "The optical frequencies at Γ are without the shift of the longitudinal modes.", "The sums over the modes are given whether or not the crystal survives to each temperature, and leave out anharmonicity, thermal expansion and the spins' part.", "An instability between the calculated wavevectors could be missed, as could a weak one to a uniform strain.", "The Debye temperature is that of a Debye spectrum with the same mean frequency, and can lie far from the usual one, which rests on the sound waves.", "The values leave out spin–orbit coupling.", "The remaining notes are on the crystal's structure and ground state.", "The magnetic orders were compared without spin–orbit coupling, which is strong on Ir, and can change which is lowest.", "r²SCAN can choose the wrong magnetic order, or give one to a crystal that really has none."], "caution": "The crystal's structure or ground state is in some doubt; see the notes after the results.", "values": {"has_imaginary_modes": false, "highest_frequency_cm-1": 693, "optical_frequencies_at_gamma_cm-1": [123, 127, 136, 173, 213, 220, 251, 276, 278, 294, 299, 322, 461, 477, 518, 531, 545, 555, 575, 602, 623, 665, 666, 681], "highest_longitudinal_frequency_at_gamma_cm-1": 685, "frequencies_at_zone_boundary_cm-1": {"L": [55, 66, 111, 114, 130, 131, 177, 186, 198, 229, 249, 268, 279, 319, 350, 475, 490, 512, 542, 549, 587, 598, 607, 629, 655, 666, 675], "A": [56, 57, 84, 109, 112, 172, 185, 197, 208, 257, 273, 284, 293, 294, 326, 466, 480, 521, 535, 547, 558, 582, 605, 658, 660, 680, 693], "M": [59, 82, 99, 115, 121, 140, 179, 188, 193, 228, 246, 271, 287, 316, 347, 476, 499, 511, 535, 551, 575, 600, 614, 622, 657, 665, 684]}, "dispersion_cm-1": {"(ζ, 0, 0)": {"ζ = 0": [0, 0, 0, 124, 135, 136, 174, 217, 220, 252, 278, 285, 297, 302, 325, 473, 515, 530, 535, 551, 571, 584, 606, 624, 665, 669, 681], "ζ = 1/4*": [39, 58, 104, 111, 126, 138, 156, 207, 222, 250, 261, 274, 291, 316, 339, 469, 502, 519, 540, 561, 579, 590, 601, 620, 659, 666, 681], "ζ = 1/2": [63, 80, 104, 112, 119, 140, 177, 190, 221, 238, 249, 269, 279, 331, 349, 462, 491, 517, 544, 568, 581, 597, 600, 614, 650, 666, 680]}, "(ζ, ζ, 0)": {"ζ = 0": [0, 0, 0, 126, 135, 136, 173, 214, 220, 251, 277, 280, 295, 301, 330, 465, 516, 522, 531, 551, 575, 588, 614, 623, 665, 671, 681], "ζ = 1/3*": [77, 91, 107, 109, 112, 140, 180, 189, 196, 236, 258, 269, 291, 319, 344, 458, 496, 521, 541, 564, 584, 589, 602, 619, 650, 669, 679], "ζ = 1/2": [63, 80, 104, 112, 119, 140, 177, 190, 221, 238, 249, 269, 279, 331, 349, 462, 491, 517, 544, 568, 581, 597, 600, 614, 650, 666, 680]}, "(0, 0, ζ)": {"ζ = 0": [0, 0, 0, 123, 127, 163, 183, 213, 220, 255, 277, 278, 295, 299, 322, 461, 477, 520, 535, 545, 555, 575, 602, 664, 666, 681, 685], "ζ = 1/4*": [37, 38, 58, 116, 121, 167, 186, 205, 213, 256, 276, 280, 294, 297, 323, 464, 480, 520, 534, 547, 556, 578, 603, 661, 663, 679, 690], "ζ = 1/2": [56, 57, 84, 109, 112, 172, 185, 197, 208, 257, 273, 284, 293, 294, 326, 466, 480, 521, 535, 547, 558, 582, 605, 658, 660, 680, 693]}}, "density_of_states": {"bin_width_cm-1": 40, "percent_of_modes": [0, 6, 9, 8, 6, 6, 9, 6, 5, 0, 0, 4, 7, 6, 10, 6, 10, 2]}, "mean_frequency_cm-1": 366, "mean_frequency_by_element_cm-1": {"Sr": 128, "Ir": 194, "Te": 243, "O": 455}, "debye_temperature_of_the_mean_frequency_K": 702, "widest_gap_cm-1": 102, "branch_groups": [{"branches": 15, "range_cm-1": [0, 352], "kinetic_energy_percent": {"O": 44, "Sr": 20, "Ir": 18, "Te": 18}}, {"branches": 12, "range_cm-1": [454, 693], "kinetic_energy_percent": {"O": 94}}], "zero_point_energy_meV_per_atom": 68.0, "vibrational_free_energy_meV_per_atom": {"50 K": 68, "100 K": 66, "200 K": 56, "298 K": 39, "600 K": -48, "1000 K": -220}, "vibrational_entropy_J_per_K_mol_atoms": {"50 K": 1.7, "100 K": 5.5, "200 K": 13.3, "298 K": 20.0, "600 K": 34.8, "1000 K": 46.9}, "isochoric_heat_capacity_J_per_K_mol_atoms": {"50 K": 3.4, "100 K": 8.0, "200 K": 14.7, "298 K": 18.7, "600 K": 23.0, "1000 K": 24.2}, "isochoric_specific_heat_at_298_K_J_per_g_K": 0.335, "mean_on_site_force_constant_N_per_m": {"Sr": 96, "Ir": 657, "Te": 638, "O": 225}, "rms_displacement_along_one_axis_at_298_K_Å": {"Sr": 0.086, "Ir": 0.065, "Te": 0.066, "O": 0.09}, "rms_displacement_along_one_axis_at_0_K_Å": {"Sr": 0.041, "Ir": 0.027, "Te": 0.03, "O": 0.056}, "rms_displacement_by_axis_at_298_K_Å": {"Sr": {"c": 0.075, "perpendicular to c": 0.091}, "Ir": {"c": 0.075, "perpendicular to c": 0.059}, "Te": {"c": 0.075, "perpendicular to c": 0.06}, "O": {"c": 0.096, "perpendicular to c": 0.088}}}, "structure": {"cell": {"a": 5.256, "c": 5.368}, "sites": [["Sr", "1a", 0, 0, 0], ["Ir", "1d", "1/3", "2/3", 0.5], ["Te", "1f", "2/3", "1/3", 0.5], ["O", "6l", 0.3753, 0.0071, 0.7008]], "relaxed_in": "r²SCAN", "starting_structure": "a calculated one, made by putting other elements into a structure from the Materials Project or the Crystallography Open Database and relaxing it with the learned potential PET-OMat"}, "ground_state": {"method": "r²SCAN", "program": "dft", "energy_above_hull_meV_per_atom": 28, "magnetic_order": "antiferromagnetic", "kind_of_order_is_decided_in_this_method": false}, "notes_on_the_results": {"notes": ["For the interpolation, each force constant, apart from the dipoles' part, which is summed by Ewald's method, is shared among its pair's periodic images, with weights that fall as the seventh power of their distance, and the shares are then adjusted to meet Born and Huang's conditions of rotational invariance and zero stress. That leaves the modes at the superlattice's own wavevectors as they were calculated.", "The zone's boundary is listed only where a wave doubles the cell. The softest mode there has 31% of its kinetic energy on Sr, 28% on Ir, 23% on Te and 18% on O, and moves the atoms mostly perpendicular to c. Sr moves furthest.", "The forces are those of its calculated antiferromagnetic order at 0 K.", "The dispersion's lines are in the reciprocal axes of the conventional cell, and run from Γ up to the wave that doubles the primitive cell. A point with * is interpolated, which is least sure for the lowest branches, and can make a real mode imaginary, or an imaginary one real. At ζ = 0 the longitudinal modes have their shift for that direction. The moments make some equivalent directions unlike. Each line is only one of those, and its indices don't say which.", "The remaining notes are on the crystal's structure and ground state.", "The magnetic order is undecided, since the lowest states are too close to rank with confidence.", "A distortion to a lower symmetry strains the crystal by up to 1.5% and shifts atoms by up to 0.05 Å, which is averaged out in the structure that is given.", "Without a U, the gap in r²SCAN of a compound with moments on an open d shell can be several times too narrow."]}, "run_times": {"this_property": ["r²SCAN single point, 185 runs (spin-polarised): from 20 s (18 atoms, 256 k-points) to 6.9 min (72 atoms, 64 k-points) on 16 vCPUs, summing to 6.0 h.", "PBEsol+U single point, 4 runs (18 atoms, spin-polarised): from 12 s to 21 s (both of those: 24 k-points, light settings) on 4 vCPUs, summing to 71 s.", "PBEsol+U single point (18 atoms, 192 k-points, spin-polarised): 28 s on 16 vCPUs (AMD EPYC).", "PBEsol+U search for the lowest filling of the orbitals, 2 runs (18 atoms, 12 k-points, spin-polarised, light settings): 8 to 37 s each on 4 vCPUs.", "PBEsol+U relaxation, 2 runs (18 atoms, spin-polarised): 21 s (168 k-points, 2 steps) and 25 s (75 k-points, 10 steps) on 16 vCPUs (AMD EPYC).", "PBEsol+U single point with band energies, 2 runs (18 atoms, 168 k-points, spin-polarised): 19 s (bands at 10 k-points) and 44 s (bands at 150 k-points) on 16 vCPUs (AMD EPYC).", "PBEsol+U DFPT permittivity and Born charges with their ground state (18 atoms, 168 k-points, further k-points of its own for the field's response, spin-polarised): 75 s on 16 vCPUs (AMD EPYC).", "phonopy, phonon spectrum and thermal properties from given force constants (9 atoms): 2 s on 4 vCPUs (AMD EPYC).", "phonopy, phonon spectrum and thermal properties from given force constants (9 atoms): 24 s on 1 vCPU (Intel Xeon).", "phonopy, phonon density of states from given force constants (9 atoms): 9 s on 1 vCPU (Intel Xeon).", "phonopy, phonon dispersion from given force constants (9 atoms): 1 s on 1 vCPU (Intel Xeon).", "Together these used 97 vCPU-hours."]}}